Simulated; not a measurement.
{"series": "Ru in place of Cu at the interfaces of CuAl2 (θ phase)", "what_changes": "the other material or the faces that meet", "about": "These values are gathered from the members' own records, and the series may have further members that aren't given here. A pair of members is compared in the methods that have both. The methods disagree on it if two put it in opposite orders, each by more than any stated margin, and it's otherwise too close to tell if one is within that margin. Signs are counted likewise. A percentage is null where the mean size is within the margin. Agreement between methods doesn't show that they're right.", "quantities": [{"quantity": "segregation energy, in eV: the guest's lowest form at the interface less its lowest in the bulk, so negative where it's bound", "methods_and_checks": [{"for": ["coincidence interface of Al-terminated θ-CuAl2(001) with two sheets of graphene"], "about": "r²SCAN+rVV10 relaxations, from a learned potential's search, with the other methods as single points on those structures, scaled to their own lattices. They're at 0 K, with one guest in a small periodic cell. A guest is kept to its named sort of site, in the bulk too, though it may prefer another. In our tests on 6 cases at interfaces, twice the area moved the lowest segregation energy by 0.04 eV on average (8% of the mean size, and at most 0.11 eV), and the change in the work of separation by 0.07 eV on average (8% of the mean size, and at most 0.18 eV). Harder searches on other potentials found a form over 0.05 eV lower, in the bulk or at the interface, in none of 20 random cases, and on the faces in 4 of 20. None of those tests had a compound wire or SiO2. Too few measurements could be compared to pass or fail our segregation energies at interfaces. Against the only one, a loosely measured enthalpy at Al's interface with Al₂O₃, r²SCAN bound the guest too weakly, by 57% of the measured size."}, {"for": ["coincidence interface of Al-terminated θ-CuAl2(001) with TiN(001)", "coincidence interface of Al-terminated θ-CuAl2(001) with Ta-terminated WC-type TaN(0001)", "coincidence interface of Al-terminated θ-CuAl2(001) with N-terminated WC-type TaN(0001)", "coincidence interface of Al-terminated θ-CuAl2(001) with O-terminated α-quartz SiO2(0001)"], "about": "r²SCAN relaxations, from a learned potential's search, with the other methods as single points on those structures, scaled to their own lattices. They're at 0 K, with one guest in a small periodic cell. A guest is kept to its named sort of site, in the bulk too, though it may prefer another. In our tests on 6 cases at interfaces, twice the area moved the lowest segregation energy by 0.04 eV on average (8% of the mean size, and at most 0.11 eV), and the change in the work of separation by 0.07 eV on average (8% of the mean size, and at most 0.18 eV). Harder searches on other potentials found a form over 0.05 eV lower, in the bulk or at the interface, in none of 20 random cases, and on the faces in 4 of 20. None of those tests had a compound wire or SiO2. Too few measurements could be compared to pass or fail our segregation energies at interfaces. Against the only one, a loosely measured enthalpy at Al's interface with Al₂O₃, r²SCAN bound the guest too weakly, by 57% of the measured size."}], "members": [{"member": "coincidence interface of Al-terminated θ-CuAl2(001) with two sheets of graphene", "note": "In RPBE+D4, at the interface, the program questioned a state or an energy (dispersion_reference_change).", "r²SCAN+rVV10": -0.21, "rev-vdW-DF2": -0.19, "RPBE+D4": -0.33}, {"member": "coincidence interface of Al-terminated θ-CuAl2(001) with TiN(001)", "r²SCAN": -0.92, "PBEsol": -0.78, "RPBE": -0.75}, {"member": "coincidence interface of Al-terminated θ-CuAl2(001) with Ta-terminated WC-type TaN(0001)", "note": "Unlike atoms of the wire have changed places beside the clean interface, so some may lie on the other element's sites. Sites here are named by their atoms in the clean cell. So a guest or vacancy in such an atom's place is really on the other sublattice, and its binding includes that antisite's removal, while the other element in its place restores the crystal's order.", "r²SCAN": -0.68, "PBEsol": -0.53, "RPBE": -0.56}, {"member": "coincidence interface of Al-terminated θ-CuAl2(001) with N-terminated WC-type TaN(0001)", "note": "The clean interface already has Cu on or near sites of the crystal's Al (2.6 to 3.2 Å from the plane) and Al on a site of the crystal's Cu (3.6 Å from the plane). Sites here are named by their atoms in the clean cell. So a guest or vacancy in such an atom's place is really on the other sublattice, and its binding includes that antisite's removal, while the other element in its place restores the crystal's order.", "r²SCAN": -0.35, "PBEsol": -0.3, "RPBE": -0.22}, {"member": "coincidence interface of Al-terminated θ-CuAl2(001) with O-terminated α-quartz SiO2(0001)", "r²SCAN": -0.79, "PBEsol": -0.73, "RPBE": -0.6}], "agreement": {"margin": 0.05, "all methods": {"on_each_member's_sign": {"agree": 5, "disagree": 0}, "on_each_pair's_order": {"agree": 4, "disagree": 0, "too_close_to_tell": 2}}, "PBEsol against r²SCAN": {"on_each_member's_sign": {"agree": 4, "disagree": 0}, "on_each_pair's_order": {"agree": 5, "disagree": 0, "too_close_to_tell": 1}, "mean_difference": 0.1, "mean_absolute_difference_as_percent_of_the_mean_size": 14.6, "mean_absolute_difference_in_changes_between_members_as_percent_of_their_mean_size": 20.9}, "RPBE against r²SCAN": {"on_each_member's_sign": {"agree": 4, "disagree": 0}, "on_each_pair's_order": {"agree": 5, "disagree": 0, "too_close_to_tell": 1}, "mean_difference": 0.153, "mean_absolute_difference_as_percent_of_the_mean_size": 22.3, "mean_absolute_difference_in_changes_between_members_as_percent_of_their_mean_size": 13.7}}}, {"quantity": "change in the ideal work of separation, in eV for each guest, when the interface is parted into two free faces, with the guest on the face of the wire", "methods_and_checks": [{"for": ["coincidence interface of Al-terminated θ-CuAl2(001) with two sheets of graphene"], "about": "r²SCAN+rVV10 relaxations, from a learned potential's search, with the other methods as single points on those structures, scaled to their own lattices. They're at 0 K, with one guest in a small periodic cell. A guest is kept to its named sort of site, in the bulk too, though it may prefer another. In our tests on 6 cases at interfaces, twice the area moved the lowest segregation energy by 0.04 eV on average (8% of the mean size, and at most 0.11 eV), and the change in the work of separation by 0.07 eV on average (8% of the mean size, and at most 0.18 eV). Harder searches on other potentials found a form over 0.05 eV lower, in the bulk or at the interface, in none of 20 random cases, and on the faces in 4 of 20. None of those tests had a compound wire or SiO2. This sort missed its lab check, of the sign of a guest's effect on adhesion. With the guest in the lowest form that counted on either face, r²SCAN (in some cases r²SCAN+rVV10) had the right sign in 12 of 13 cases where it lowers a measured adhesion, and in 6 of 11 where it raises one (3 of 11 before we found values on oxides' faces unsound, and stopped counting them). With the guest kept on the wire's face those were 9 of 13 and 9 of 11. Most of the measurements are loose, and a bare face can be far more reactive than a real one."}, {"for": ["coincidence interface of Al-terminated θ-CuAl2(001) with TiN(001)", "coincidence interface of Al-terminated θ-CuAl2(001) with Ta-terminated WC-type TaN(0001)", "coincidence interface of Al-terminated θ-CuAl2(001) with N-terminated WC-type TaN(0001)", "coincidence interface of Al-terminated θ-CuAl2(001) with O-terminated α-quartz SiO2(0001)"], "about": "r²SCAN relaxations, from a learned potential's search, with the other methods as single points on those structures, scaled to their own lattices. They're at 0 K, with one guest in a small periodic cell. A guest is kept to its named sort of site, in the bulk too, though it may prefer another. In our tests on 6 cases at interfaces, twice the area moved the lowest segregation energy by 0.04 eV on average (8% of the mean size, and at most 0.11 eV), and the change in the work of separation by 0.07 eV on average (8% of the mean size, and at most 0.18 eV). Harder searches on other potentials found a form over 0.05 eV lower, in the bulk or at the interface, in none of 20 random cases, and on the faces in 4 of 20. None of those tests had a compound wire or SiO2. This sort missed its lab check, of the sign of a guest's effect on adhesion. With the guest in the lowest form that counted on either face, r²SCAN (in some cases r²SCAN+rVV10) had the right sign in 12 of 13 cases where it lowers a measured adhesion, and in 6 of 11 where it raises one (3 of 11 before we found values on oxides' faces unsound, and stopped counting them). With the guest kept on the wire's face those were 9 of 13 and 9 of 11. Most of the measurements are loose, and a bare face can be far more reactive than a real one."}], "members": [{"member": "coincidence interface of Al-terminated θ-CuAl2(001) with two sheets of graphene", "note": "In RPBE+D4, at the interface, the program questioned a state or an energy (dispersion_reference_change). In RPBE+D4, on the faces, the program questioned a state or an energy (dispersion_reference_change).", "r²SCAN+rVV10": -0.02, "rev-vdW-DF2": 0.0, "RPBE+D4": 0.02}, {"member": "coincidence interface of Al-terminated θ-CuAl2(001) with TiN(001)", "r²SCAN": 0.62, "PBEsol": 0.54, "RPBE": 0.56}, {"member": "coincidence interface of Al-terminated θ-CuAl2(001) with Ta-terminated WC-type TaN(0001)", "note": "In r²SCAN, on the faces, the cell without the guest is magnetic, which may be an artefact. The clean CuAl2 parts more easily within itself, so this isn't where the joint would break, and its own atoms may also gain by staying on the other face. So its faces are metastable, and the value of a guest that disturbs them is unsure by up to about 1.5 eV. Unlike atoms of the wire have changed places beside the clean interface, so some may lie on the other element's sites. Sites here are named by their atoms in the clean cell. So a guest or vacancy in such an atom's place is really on the other sublattice, and its binding includes that antisite's removal, while the other element in its place restores the crystal's order.", "r²SCAN": -0.17, "PBEsol": -0.19, "RPBE": -0.09}, {"member": "coincidence interface of Al-terminated θ-CuAl2(001) with N-terminated WC-type TaN(0001)", "note": "Relaxed again without the guest, the host of the form on the CuAl2 ends in another form, 0.15 eV below the clean parted cell in r²SCAN. The guest's energies there count from that host. If it takes that form only once the guest has gone, they're too high by as much. The clean CuAl2 parts more easily within itself, so this isn't where the joint would break, and its own atoms may also gain by staying on the other face. So its faces are metastable, and the value of a guest that disturbs them is unsure by up to about 1.4 eV. The clean interface already has Cu on or near sites of the crystal's Al (2.6 to 3.2 Å from the plane) and Al on a site of the crystal's Cu (3.6 Å from the plane). Sites here are named by their atoms in the clean cell. So a guest or vacancy in such an atom's place is really on the other sublattice, and its binding includes that antisite's removal, while the other element in its place restores the crystal's order.", "r²SCAN": -0.33, "PBEsol": -0.24, "RPBE": -0.25}, {"member": "coincidence interface of Al-terminated θ-CuAl2(001) with O-terminated α-quartz SiO2(0001)", "note": "In r²SCAN, PBEsol and RPBE, on the faces, the cell without the guest is magnetic, and the guest can change its moments. The clean CuAl2 parts more easily within itself, so this isn't where the joint would break, and its own atoms may also gain by staying on the other face. So its faces are metastable, and the value of a guest that disturbs them is unsure by up to about 2.6 eV. The bare oxygen-rich face is far more reactive than a real one, and the lowest way of pairing its oxygens wasn't searched for.", "r²SCAN": 0.36, "PBEsol": 0.34, "RPBE": 0.23}], "agreement": {"margin": 0.05, "all methods": {"on_each_member's_sign": {"agree": 4, "disagree": 0, "too_close_to_tell": 1}, "on_each_pair's_order": {"agree": 5, "disagree": 0, "too_close_to_tell": 1}}, "PBEsol against r²SCAN": {"on_each_member's_sign": {"agree": 4, "disagree": 0}, "on_each_pair's_order": {"agree": 5, "disagree": 0, "too_close_to_tell": 1}, "mean_difference": -0.0075, "mean_absolute_difference_as_percent_of_the_mean_size": 14.2, "mean_absolute_difference_in_changes_between_members_as_percent_of_their_mean_size": 15.1}, "RPBE against r²SCAN": {"on_each_member's_sign": {"agree": 4, "disagree": 0}, "on_each_pair's_order": {"agree": 6, "disagree": 0}, "mean_difference": -0.0075, "mean_absolute_difference_as_percent_of_the_mean_size": 23.6, "mean_absolute_difference_in_changes_between_members_as_percent_of_their_mean_size": 22.8}}}]}